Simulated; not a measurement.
{"formula": "CaY3Cu4", "space_group": "R-3m", "property": "relaxed structure and formation energy", "method": {"name": "r²SCAN", "program": "dft", "known_error": "On alloys and other crystals with few anions or none in our tests, it missed measured formation enthalpies by 0.05 eV per atom and volumes by 1.5% on average. Its competing phases and elements may have used any of our builds. Put on one zero, their energies agreed within 0.13 meV per atom in nine of ten, but about one magnetic run in fifty ended in another state."}, "notes": ["A learned potential took the relaxation's first steps, and DFT finished it. No distortion of lower symmetry was looked for, except any that an order of spins or orbitals brings, so the crystal may be unstable against one.", "The hull is built from a list of measured and predicted phases of these elements, in the same method. Most of those were relaxed by a learned potential and then loosely by DFT, which in a few left the potential's cell as it was.", "In our tests the cohesive energies of 22 transition metals missed by 0.4 eV per atom on average, and a compound carries its elements' errors in proportion.", "The states at the Fermi level are averaged over about 0.1 eV.", "A label such as Y1 counts that element's sites, in the structure's order.", "The formation energy is relative to fcc Ca, hcp Y (ferromagnetic in r²SCAN, unlike the real metal; the moments lower that metal by about 40 meV per Y atom) and fcc Cu.", "Our list of phases has no other structure of this formula, so none was compared."], "values": {"formation_energy_eV_per_atom": -0.163, "energy_above_hull_meV_per_atom": 51, "cohesive_energy_eV_per_atom": 3.92, "band_gap_eV": 0.0, "states_at_fermi_level_per_eV_per_atom": 0.58, "unenhanced_sommerfeld_coefficient_mJ_per_K2_per_mol_of_atoms": 1.37, "density_g_per_cm3": 5.56, "volume_Å3_per_atom": 20.92, "magnetic_order": "none", "dimensions_of_bonding": 3, "is_polar": false, "nearest_neighbours_Å": {"Y–Cu": 2.93, "Ca–Cu": 3.03}, "neighbours": {"Ca": "8 Cu (6 at 3.03 and 2 at 3.11 Å) and 6 Y at 3.45 Å", "Y1": "8 Cu (2 at 2.93 and 6 at 2.97 Å) and 6 Y at 3.49 Å", "Y2": "8 Cu at 2.95 to 3.06 Å, 3 Ca at 3.45 Å and 3 Y at 3.49 Å", "Cu1": "7 Y (1 at 2.95, 3 at 2.97 and 3 at 3.05 Å), 1 Ca at 3.11 Å and 6 Cu (3 at 3.36 and 3 at 3.48 Å)", "Cu2": "5 Y (1 at 2.93, 3 at 2.97 and 1 at 3.06 Å), 3 Ca at 3.03 Å and 6 Cu (3 at 3.48 and 3 at 3.57 Å)"}, "lowest_mixture_of_other_formulas": [{"formula": "YCu", "space_group": "Pnma", "share_of_atoms": 0.625, "formation_energy_eV_per_atom": -0.242, "structure_is_from": "the Materials Project"}, {"formula": "Ca2Cu", "space_group": "Pnma", "share_of_atoms": 0.188, "formation_energy_eV_per_atom": -0.084, "structure_is_from": "the Materials Project"}, {"formula": "YCu2", "space_group": "Imma", "share_of_atoms": 0.188, "formation_energy_eV_per_atom": -0.244, "structure_is_from": "the Materials Project"}], "energy_above_that_mixture_meV_per_atom": 51}, "structure": {"cell": {"a": 4.903, "c": 24.126}, "sites": [["Ca", "3a", 0, 0, 0], ["Y", "3b", 0, 0, 0.5], ["Y", "6c", 0, 0, 0.2514], ["Cu", "6c", 0, 0, 0.129], ["Cu", "6c", 0, 0, 0.3784]], "relaxed_in": "r²SCAN", "before_relaxation": {"source": "a calculated one from the Alexandria database", "space_group": "R-3m", "cell": {"a": 4.934, "c": 24.27}, "sites": [["Ca", "3a", 0, 0, 0], ["Y", "3b", 0, 0, 0.5], ["Y", "6c", 0, 0, 0.2509], ["Cu", "6c", 0, 0, 0.1286], ["Cu", "6c", 0, 0, 0.3784]]}}, "notes_on_the_results": {"notes": ["No lower state came from starting with parallel or opposed spins."]}, "run_times": {"relaxation_and_ground_state": ["The learned potential PET-MAD, first guess at the structure, which DFT may not use (8 atoms): 10 s on 4 vCPUs (Intel Xeon).", "r²SCAN single point, 10 runs: from 7 s (8 atoms, 256 k-points, light settings) to 26 s (16 atoms, 98 k-points, spin-polarised, light settings) on 4 vCPUs (AMD EPYC), summing to 2.2 min.", "r²SCAN single point, 2 runs (16 atoms, 128 k-points, spin-polarised, light settings): 16 to 19 s each on 16 vCPUs (AMD EPYC).", "r²SCAN relaxation (8 atoms, 256 k-points, 4 steps): 9 s on 16 vCPUs (AMD EPYC).", "r²SCAN single point with band energies (8 atoms, 256 k-points, bands at 150 k-points): 10 s on 16 vCPUs (AMD EPYC).", "Together these used 24 vCPU-minutes."]}}